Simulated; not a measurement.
{"formula": "Zr6CoRh2", "space_group": "Amm2", "property": "optical response and colour of a metal", "method": {"name": "r²SCAN", "program": "dft", "known_error": "In our tests on 21 metals, its reflectance near 633 nm missed the measured one by 4 percentage points in the median, but by 19 to 28 in copper, TiN and AuAl₂, and in an earlier test by 38 in VN."}, "notes": ["The spectrum is that of independent particles, without local fields or spin–orbit coupling. The free electrons' damping isn't calculated, but taken as 0.1 eV. The transitions between bands are smeared by 0.1 eV, and their lifetimes, which would smooth peaks and dips, are left out.", "A reflectance is a flat surface's at normal incidence, and the colour is that of its mirror reflection in daylight. They and ε are means over polarisations. The film is free-standing and has that mean ε, and the sunlight is AM1.5G. The sphere is far smaller than the wavelength, and a value for a range is a mean over photon energy.", "The lowest plasmon is taken as the first energy at which ε₁ rises through zero with an ε₂ under 2, or under 5 if that zero is sharp. The strongest peak of energy loss can lie far higher. Over 8 eV ε₁ often grazes zero, so the plasmon can be many eV wide, and another zero could have counted. Its energy hasn't been tested against measurement.", "The remaining notes are on the crystal's structure and ground state.", "r²SCAN puts the magnetic metals Cr, Fe and Co too low in energy beside many of their compounds, so one that has been made can seem unstable, most of all where that element is among its competing phases."], "structure": {"cell": {"a": 3.382, "b": 14.117, "c": 7.313}, "sites": [["Zr", "2a", 0, 0, 0], ["Zr", "2b", 0.5, 0, 0.3577], ["Zr", "4d", 0, 0.1869, 0.3328], ["Zr", "4e", 0.5, 0.1307, 0.6978], ["Co", "2a", 0, 0, 0.6299], ["Rh", "4e", 0.5, 0.1606, 0.0479]], "relaxed_in": "r²SCAN", "starting_structure": "a calculated one from the Alexandria database"}, "values": {"unscreened_plasma_energy_of_free_electrons_eV": 2.6, "least_unscreened_plasma_energy_over_polarisations_eV": 1.75, "polarisation_of_plasmon_and_onset": "along a", "lowest_plasmon_eV": 14.11, "interband_onset_eV": null, "reflectance_percent": {"450 nm": 54, "550 nm": 55, "633 nm": 58, "650 nm": 59}, "permittivity_at_633_nm": {"ε1": -2.6, "ε2": 22}, "interband_ε2": {"0.5 eV": 99, "0.75 eV": 72, "1 eV": 58, "1.25 eV": 40, "1.5 eV": 32, "2 eV": 21, "3 eV": 17, "5 eV": 11}, "plasmonic_quality_−ε1/ε2_at_633_nm": 0.12, "colour_CIELAB": {"L*": 79, "a*": 1, "b*": 1, "C*": 2}, "sunlight_absorbed_by_an_opaque_piece_percent": 38, "daylight_through_a_10_nm_film_percent": 21, "width_of_hyperbolic_range_eV": 0.0, "absorption_of_a_small_sphere_in_water_um2_per_um3": {"400 to 700 nm": 13, "700 to 1350 nm": 4.0}, "mean_interband_ε2_from_800_to_2500_nm": 57}, "ground_state": {"method": "r²SCAN", "program": "dft", "energy_above_hull_meV_per_atom": 63, "magnetic_order": "none"}, "notes_on_the_results": {"notes": ["The free electrons' plasma energy is 2.60 eV (3.6 along a, 2.1 along b and 1.8 along c). The plasmon is given for light polarised along a, where the crystal conducts best. That polarisation's ε₁ first rises through zero at 0.66 eV, but with an ε₂ of 77 that is too damped to count as a plasmon. The lowest zero that is sharp, or has little loss, is the plasmon at 14.11 eV.", "For light polarised along a, the ε₂ of the transitions between bands is already over 1 at 0.3 eV, the lowest energy that is looked at, so no onset is given. A clear window, in which it stays under 1 just above the plasmon, is looked for only where the plasmon lies under 5 eV.", "At 633 nm, by axis, ε is −9.5 + 21i along a, 1.9 + 20i along b and −0.05 + 24i along c. Depending on the polarisation, it reflects 64% along a, 52% along b and 57% along c, a contrast of 12 points.", "The absorption of a small sphere of it in water has no strong, clear peak between 0.5 and 5 eV, but rises to 50 μm² per μm³ by 5 eV. The sphere's plasmon needs ε₁ near −3.5 and a small ε₂.", "From 1.46 eV to 3.27 eV, ε₁ is negative for one polarisation and positive for another, and that is the widest of several such stretches. But to count as hyperbolic it has to be larger in size than ε₂ in both, and no such range is 0.05 eV wide. Within that stretch it comes nearest at 2.48 eV, where ε is −3.8 + 18i along a, 3.4 + 19i along b and −2.8 + 25i along c."]}, "run_times": {"this_property": ["r²SCAN single point with independent-particle optics (9 atoms, 336 k-points, 84-point k-mesh for the optics, 159 bands, k·p interpolation between the k-points): 1.9 min on 4 vCPUs (AMD EPYC)."]}}